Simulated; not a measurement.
{"formula": "RbAgSe4", "space_group": "P2_12_12_1", "property": "point defect", "of": {"defect": "interstitial H"}, "method": {"name": "HSE06 supercell at one k-point, with the atoms held where r²SCAN+rVV10 left them after a search in PBEsol, and corrected for its size", "program": "VASP 6.6.1, with our DFT code for the band gap and the permittivities, and pydefect 0.10.1 for the correction"}, "notes": ["Charges from +1 to −1 were calculated, in a supercell of 48 atoms whose images lie 10.6 Å apart. There, at one mean-value k-point, away from Γ, VASP relaxed eleven defect structures with PBEsol, and then, with r²SCAN+rVV10, the best at each charge that the defect held. A relaxation stops, often at its first step in the second functional, once it is predicted to gain under 4 meV more in the first or 8 meV in the second, and that gain is counted. One that runs out of steps may have up to 50 meV left. The size correction (after Kumagai and Oba) uses a static permittivity of 8.6 to 9.8 by axis.", "Only its likeliest places were calculated, so a lower one may have been missed. Only the nearest neighbours are listed, so longer bonds may be left out.", "The remaining notes are on the crystal's structure and ground state.", "r²SCAN+rVV10 puts Cu's and Ag's filled d levels too high, so such a compound's gap is typically 0.6 to 1.1 eV too narrow, and can close."], "structure": {"cell": {"a": 5.765, "b": 8.852, "c": 13.274}, "sites": [["Rb", "4a", 0.1654, 0.055, 0.3388], ["Ag", "4a", 0.0353, 0.1349, 0.0661], ["Se", "4a", 0.0873, 0.5799, 0.9227], ["Se", "4a", 0.1301, 0.6825, 0.6153], ["Se", "4a", 0.135, 0.3626, 0.8168], ["Se", "4a", 0.1917, 0.8617, 0.1034]], "relaxed_in": "r²SCAN+rVV10", "starting_structure": "a measured one from the Crystallography Open Database"}, "values": {"host_band_gap_eV": 1.95, "stable_charges": [1, -1], "further_charges_may_be_stable": true, "transition_levels": [{"charges": "+1/-1", "above_valence_band_eV": 0.84, "below_conduction_band_eV": 1.11}]}, "ground_state": {"method": "r²SCAN+rVV10", "program": "our DFT code", "energy_above_hull_meV_per_atom": 0, "magnetic_order": "none"}, "notes_on_the_results": {"notes": ["VASP then ran HSE06 on three of the defect's structures and on the perfect cell, with the atoms held. Those are the states that were stable in r²SCAN or might become so, and the hybrid hasn't tested any other charge. The valence-band top is the perfect cell's highest level, moved by r²SCAN's step from its k-point to the true top, and the gap of 1.9 eV is HSE06's by our DFT code.", "As the Fermi level rises through the gap, the defect's charge goes from +1 to −1. (+1/−1) lies 0.84 eV above the valence-band top and 1.11 eV below the conduction-band bottom. It takes more than one electron at once, but there the charge 0 lies 0.10 eV higher, so near that a negative U isn't shown.", "Counting from the valence-band top, the study from r²SCAN+rVV10's energies, in the same gap, has (+1/0) at 0.75 eV; (0/−1) at 0.78 eV.", "At a charge of +1, it has 1 Se at 1.50 Å. At a charge of −1, it has 1 Se at 1.48 Å."], "on_the_method": {"known_error": "This sort of defect wasn't checked systematically, but donors' levels deeper than 0.1 eV were 0.3 eV from measured ones on average, and anion vacancies' 0.5 eV."}}, "run_times": {"this_property": ["Our DFT code, r²SCAN single point (24 atoms, 16 k-points): 30 s on 4 vCPUs (AMD EPYC).", "Our DFT code, r²SCAN single point (24 atoms, 60 k-points): 22 s on 16 vCPUs (AMD EPYC).", "Our DFT code, r²SCAN single point with band energies, 2 runs (24 atoms, 16 k-points): 21 s (bands at 21 k-points) and 38 s (bands at 43 k-points) on 16 vCPUs (AMD EPYC).", "Our DFT code, r²SCAN single point with band energies, 2 runs (24 atoms): 36 s (16 k-points, bands at 6 k-points) and 49 s (32 k-points, bands at 4 k-points) on 4 vCPUs (AMD EPYC).", "Our DFT code, HSE06 single point with band energies (24 atoms, 16 k-points, bands at 3 k-points): 4.8 min on 32 vCPUs (AMD EPYC).", "Our DFT code, r²SCAN DFPT Γ-point phonons, permittivity and Born charges with their ground state (24 atoms, 36 k-points, further k-points of its own for the field's response): 6.9 min on 16 vCPUs (AMD EPYC).", "pydefect, finite-size charge corrections, 13 runs: 2 s each on 4 vCPUs, summing to 26 s.", "Its runs, timed or not, include those on the perfect crystal, and the semilocal search for the defect's structures."]}}